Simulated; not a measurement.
{"formula": "NiGeF6", "space_group": "P-31c", "property": "dielectric response", "method": {"name": "r²SCAN+U (U = 2.4 eV on Ni) finite displacements for the vibrations and the Born charges, by forces and Berry phases, and HSE06 perturbation theory for the electronic permittivity, at 0 K, in its magnetic order", "program": "dft", "known_error": "In our tests of this method on magnetic insulators in which HSE06 gave a value, most of them with a U, the electronic permittivity was typically 5% from the measured one (12 crystals, whose mean errors reached 10%), and the static one typically 7% (15, many measured at room temperature, whose mean errors reached 21%)."}, "notes": ["Perturbation theory here doesn't take r²SCAN with spin, so the electronic permittivity is HSE06's, on the same structure.", "The indices and the reflectance, at normal incidence, hold well below the gap and above the vibrations, and the polarisability is by Clausius and Mossotti's relation. A single permittivity is a mean over directions, and the single index and the reflectance follow from the mean electronic permittivity. The principal indices are listed lowest first, and the birefringence is their spread.", "Tensors have x along a and y in the plane of a and b, and a Born tensor is that of the atom at its site's listed position, with a row for each direction of the field.", "The listed frequencies are harmonic, at Γ and transverse, with each degenerate set given once. Stability away from Γ wasn't calculated.", "The remaining notes are on the crystal's structure and ground state.", "In our tests on five chlorides and bromides, the gap in r²SCAN with a U was up to 1.5 eV too narrow. We have tested no fluoride, whose gap may be several eV too narrow.", "r²SCAN+U can choose the wrong magnetic order, or give one to a crystal that really has none."], "caution": "The crystal's structure or ground state is in some doubt; see the notes after the results.", "values": {"static_permittivity": 5.17, "electronic_permittivity": 2.27, "ionic_permittivity": 2.91, "refractive_index": 1.51, "principal_refractive_indices": [1.5, 1.5, 1.516], "birefringence": 0.017, "reflectance_below_the_gap": 0.041, "electronic_polarisability_Å3_per_formula_unit": 6.29, "static_permittivity_tensor": [[4.88, 0, 0], [0, 4.88, 0], [0, 0, 5.75]], "electronic_permittivity_tensor": [[2.25, 0, 0], [0, 2.25, 0], [0, 0, 2.3]], "born_charges_e": [{"site": "Ni", "mean": 2.28, "tensor": [[2.21, 0, 0], [0, 2.21, 0], [0, 0, 2.43]]}, {"site": "Ge", "mean": 3.83, "tensor": [[3.77, 0.34, 0], [-0.34, 3.77, 0], [0, 0, 3.94]]}, {"site": "F", "mean": -1.02, "tensor": [[-0.71, 0.04, 0.04], [0.09, -1.29, -0.5], [0.04, -0.49, -1.06]]}], "infrared_active_frequencies_cm-1": [111, 208, 210, 228, 253, 277, 354, 361, 378, 579, 587, 587], "permittivity_that_each_adds": [0.14, 0.56, 0.49, 0.05, 0.0, 0.41, 0.47, 0.01, 0.14, 0.23, 0.25, 0.18], "other_optical_frequencies_cm-1": [126, 162, 168, 180, 231, 256, 272, 332, 349, 359, 360, 361, 376, 471, 487, 646, 649, 688], "highest_polar_longitudinal_frequency_cm-1": 691}, "structure": {"cell": {"a": 4.785, "c": 8.95}, "sites": [["Ni", "2c", "1/3", "2/3", 0.25], ["Ge", "2b", 0, 0, 0], ["F", "12i", 0.011, 0.313, 0.1166]], "relaxed_in": "r²SCAN+U (U = 2.4 eV on Ni)", "starting_structure": "a calculated one from the Alexandria database"}, "ground_state": {"method": "r²SCAN+U", "program": "dft", "energy_above_hull_meV_per_atom": 15, "magnetic_order": "antiferromagnetic"}, "notes_on_the_results": {"notes": ["Of the 2.91 that the ions add to the mean permittivity, 0.56 comes from the vibration at 208 cm⁻¹ (kinetic energy 67% F and 28% Ni), 0.49 from that at 210 cm⁻¹ (52% F and 48% Ni) and 0.47 from that at 354 cm⁻¹ (66% F and 34% Ge). The lowest vibration that adds 0.1 or more is at 111 cm⁻¹ (62% F and 38% Ge), and adds 0.14. The polar vibrations' mean frequency, weighted by what each adds and taken over inverse squares, is 246 cm⁻¹.", "The lowest optical vibration's kinetic energy is 62% F and 38% Ge, and the highest one's 72% F and 28% Ge.", "The structure's symmetry forbids piezoelectricity.", "For comparison, the crystal was relaxed again and calculated wholly in PBEsol, with a U of 6.2 eV on Ni. Its volume there is 1.7% larger. Its gap on the k-mesh is then 5.03 eV. That gives a mean electronic permittivity of 2.45 and a static one of 5.63, with the lowest vibration at 106 cm⁻¹. That relaxation, and any run in PBEsol with phonons or Berry phases, count in this record's times, but not in its values.", "The remaining notes are on the crystal's structure and ground state.", "The crystal lies 15 meV per atom above another structure of this formula, one built by analogy with a form of NiSnF₆, in space group R-3."]}, "run_times": {"this_property": ["r²SCAN+U finite-difference Γ-point phonons with their ground state (16 atoms, 75 k-points, spin-polarised): 3.7 min on 16 vCPUs (Intel Xeon).", "r²SCAN+U single point with Berry-phase polarisation (16 atoms, 75 k-points, spin-polarised): 20 s on 4 vCPUs (Intel Xeon).", "r²SCAN+U single point with Berry-phase polarisation, 8 runs (16 atoms, 75 k-points, spin-polarised): 18 to 27 s each on 16 vCPUs (Intel Xeon), summing to 2.9 min.", "HSE06 single point (16 atoms, 18 k-points, spin-polarised): 32 s on 16 vCPUs (Intel Xeon).", "HSE06 DFPT permittivity and Born charges with their ground state (16 atoms, 18 k-points, further k-points of its own for the field's response, spin-polarised): 4.1 min on 16 vCPUs (Intel Xeon).", "PBEsol+U single point, 2 runs (16 atoms, spin-polarised): 7 s (75 k-points) and 17 s (320 k-points) on 4 vCPUs (AMD EPYC).", "PBEsol+U relaxation (16 atoms, 75 k-points, spin-polarised, 6 steps): 12 s on 4 vCPUs (AMD EPYC).", "PBEsol+U single point with band energies (16 atoms, 320 k-points, bands at 69 k-points, spin-polarised): 18 s on 16 vCPUs (Intel Xeon).", "PBEsol+U single point with band energies (16 atoms, 320 k-points, bands at 10 k-points, spin-polarised): 30 s on 4 vCPUs (AMD EPYC).", "PBEsol+U DFPT Γ-point phonons, permittivity and Born charges with their ground state (16 atoms, 75 k-points, further k-points of its own for the field's response, spin-polarised): 83 s on 16 vCPUs (Intel Xeon).", "Together these used 3.6 vCPU-hours."]}}